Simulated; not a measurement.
{"formula": "Cu2ZnSiSe2S2", "space_group": "Fmm2", "property": "quasiparticle band gap", "method": {"name": "G₀W₀ from r²SCAN with the DFT code's correction for the incomplete basis, without phonons or spin–orbit coupling, but for the values that name the coupling", "program": "The DFT code, with the basis correction from", "known_error": "In our tests on 40 compounds of Cu, G₀W₀ from r²SCAN with the basis correction and the self-energy's diagonal alone missed 26 measured band gaps by 0.3 eV on average (by 14% in the median) and by 0.8 at worst, and was too wide in 6 and too narrow in 20. It lay from 0.19 eV below to 0.78 eV above the 14 measured optical gaps, which excitons can lower, and differed from them by 7% in the median. Spin–orbit coupling was included in those tests."}, "notes": ["For the gap with spin–orbit coupling, each band edge is moved as the coupling moves it in r²SCAN."], "structure": {"cell": {"a": 7.535, "b": 7.652, "c": 10.792}, "sites": [["Cu", "8b", 0.25, 0.25, 0], ["Zn", "4a", 0, 0, 0.2303], ["Si", "4a", 0, 0, 0.7315], ["Se", "8c", 0, 0.2376, 0.8604], ["S", "8d", 0.232, 0, 0.6124]], "relaxed_in": "r²SCAN", "starting_structure": "a calculated one from the Open Quantum Materials Database"}, "values": {"band_gap_eV": 2.07, "gap_type": "direct", "valence_top_at": "Γ", "conduction_bottom_at": "Γ", "least_direct_gap_eV": 2.07, "numerical_error_eV": 0.25, "quasiparticle_weight_at_valence_top": 0.73, "quasiparticle_weight_at_conduction_bottom": 0.79, "gap_between_the_same_states_in_r²SCAN_eV": 1.21, "gap_between_the_same_states_with_bare_exchange_eV": 9.7, "band_gap_with_spin_orbit_eV": 2.06, "least_direct_gap_with_spin_orbit_eV": 2.06}, "ground_state": {"method": "r²SCAN", "program": "dft", "energy_above_hull_meV_per_atom": 14, "band_gap_eV": 1.21, "magnetic_order": "none"}, "notes_on_the_results": {"notes": ["On 75 k-points, with the screening and the empty bands cut off at 100 eV, G₀W₀'s gap is an unconverged 1.71 eV between the final edge states. Extrapolating the mesh, from 32 and 75 points, changes that by +0.02 eV. The DFT code's own correction for the incomplete basis, taken from two further runs on that finer mesh, one without it and one with it and with the program's own choice of bands and screening cutoff, changes it by +0.34 eV. The numerical error is about ±0.25 eV, mostly from the basis. The basis's share of that error isn't measured for this crystal, but is taken as 40% of the correction, and at least 0.25 eV.", "The compact d levels of Cu and Zn converge very slowly with the basis in GW, so where they form a band edge, the gap rests on the DFT code's correction for that basis, and may be off by a few tenths of an eV. Its accuracy isn't established for Zn, where the error may be larger.", "Spin–orbit coupling changes r²SCAN's gap by under 0.02 eV.", "As is usual, this G₀W₀ takes only the self-energy's diagonal, and linearises the quasiparticle equation. The weights Z are from the runs without the basis correction.", "The DFT code gives the quasiparticle levels and their correction for the basis, and our own scripts extrapolate them in k-points and interpolate them onto a denser mesh of k-points."]}, "run_times": {"this_property": ["G₀W₀@r²SCAN quasiparticle energies with their ground state (8 atoms, 32 k-points, 402 bands, 100 eV screening cutoff): 31 s on 4 vCPUs (AMD EPYC).", "G₀W₀@r²SCAN quasiparticle energies with their ground state (8 atoms, 75 k-points, 402 bands, 100 eV screening cutoff): 17 s on 16 vCPUs (AMD EPYC).", "r²SCAN single point with band energies (8 atoms, 75 k-points, bands at 16 k-points): 9 s on 4 vCPUs (AMD EPYC).", "G₀W₀@r²SCAN quasiparticle energies without the basis correction, with their ground state (8 atoms, 75 k-points, 402 bands, 100 eV screening cutoff): 9.1 min on 4 vCPUs (Intel Xeon).", "G₀W₀@r²SCAN quasiparticle energies with the basis correction, with their ground state (8 atoms, 75 k-points, 263 bands, 100 eV screening cutoff): 5.9 min on 4 vCPUs (Intel Xeon).", "r²SCAN+SOC single point with band energies (8 atoms, 75 k-points, with a search for the band edges over many further k-points): 11 s on 16 vCPUs (AMD EPYC).", "Together these used 70 vCPU-minutes."]}}